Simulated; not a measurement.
{"formula": "Sr2Ge3", "space_group": "Cmcm", "property": "plasma frequency and Fermi velocity", "method": {"name": "r²SCAN", "program": "The DFT code and BoltzTraP2 26.3.1", "known_error": "In our tests on 28 metals, its plasma frequencies missed the measured ones by 13% in the median and were mostly too high, most of all in the magnets Fe and FeSn, at 1.7 and 2.6 times the measured."}, "notes": ["BoltzTraP2 interpolated the bands from 956 irreducible k-points. The sums over the Fermi surface are at 300 K, without spin–orbit coupling. The plasma frequency is Drude's, unscreened. All electrons are taken to have one mean free path λ, which isn't calculated. Correlations that make electrons heavier are left out."], "structure": {"cell": {"a": 4.708, "b": 27.816, "c": 4.153}, "sites": [["Sr", "4c", 0, 0.0736, 0.25], ["Sr", "4c", 0, 0.7977, 0.25], ["Ge", "4c", 0, 0.3779, 0.25], ["Ge", "4c", 0, 0.4742, 0.25], ["Ge", "4c", 0, 0.6776, 0.25]], "relaxed_in": "r²SCAN", "starting_structure": "a calculated one from the Alexandria database"}, "values": {"plasma_frequency_eV": 3.29, "rms_fermi_velocity_1e5_m_per_s": 5.04, "resistivity_times_mean_free_path_1e-16_ohm_m2": 25.3, "lowest_plasma_frequency_eV": 1.95, "highest_plasma_frequency_eV": 4.44, "resistivity_times_mean_free_path_along_best_axis_1e-16_ohm_m2": 14.6, "resistivity_times_mean_free_path_along_worst_axis_1e-16_ohm_m2": 56.3}, "ground_state": {"method": "r²SCAN", "program": "dft", "energy_above_hull_meV_per_atom": 58, "magnetic_order": "none"}, "notes_on_the_results": {"notes": ["The plasma frequency is 4.44 eV along c, 3.00 along a and 1.95 along b, with a root mean square of 3.29. On their own k-mesh, these sums have 0.44 states per eV and atom at the Fermi level.", "The resistivity times λ is 14.6 × 10⁻¹⁶ Ω m² along c, 30.9 along a and 56.3 along b, with a harmonic mean of 25.3."]}, "run_times": {"this_property": ["r²SCAN single point with band energies, 7 runs (10 atoms, 168 k-points): from 13 s (bands at 65 k-points) to 33 s (bands at 956 k-points) on 16 vCPUs (AMD EPYC), summing to 2.8 min.", "BoltzTraP2, band interpolation and Boltzmann transport, 4 runs (10 atoms): from 3 s (5 bands, 65 irreducible k-points) to 7 s (6 bands, 956 irreducible k-points) on 4 vCPUs, summing to 16 s.", "Together these used 45 vCPU-minutes."]}}